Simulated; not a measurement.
{"formula": "Fe(CO3)2", "space_group": "P-3", "property": "plasma frequency and Fermi velocity", "method": {"name": "r²SCAN+U+rVV10 (U = 2.5 eV on Fe)", "program": "The DFT code and BoltzTraP2 26.3.1", "known_error": "In our tests on 28 metals, its plasma frequencies missed the measured ones by 13% in the median and were mostly too high, most of all in the magnets Fe and FeSn, at 1.7 and 2.6 times the measured."}, "notes": ["BoltzTraP2 interpolated the bands from 1604 irreducible k-points. The sums over the Fermi surface are at 300 K, without spin–orbit coupling. The plasma frequency is Drude's, unscreened. All electrons are taken to have one mean free path λ, which isn't calculated. Correlations that make electrons heavier are left out.", "These figures depend on the U, and this method can leave a real Mott insulator metallic.", "These are the figures of the magnetic order that is given, and can change much with that order.", "The remaining notes are on the crystal's structure and ground state.", "r²SCAN+U+rVV10 can choose the wrong magnetic order, or give one to a crystal that really has none."], "caution": "Some of these results are doubtful; see the notes after them.", "values": {"plasma_frequency_eV": 1.65, "rms_fermi_velocity_1e5_m_per_s": 2.37, "resistivity_times_mean_free_path_1e-16_ohm_m2": 42.5, "lowest_plasma_frequency_eV": 0.01, "highest_plasma_frequency_eV": 2.03, "resistivity_times_mean_free_path_along_best_axis_1e-16_ohm_m2": 28.4, "resistivity_times_mean_free_path_along_worst_axis_1e-16_ohm_m2": null}, "structure": {"cell": {"a": 4.655, "c": 4.909}, "sites": [["Fe", "1a", 0, 0, 0], ["C", "2d", "1/3", "2/3", 0.2308], ["O", "6g", 0.0727, 0.381, 0.2312]], "relaxed_in": "r²SCAN+U+rVV10 (U = 2.5 eV on Fe)", "starting_structure": "a calculated one from the Materials Project"}, "ground_state": {"method": "r²SCAN+U+rVV10", "program": "dft", "energy_above_hull_meV_per_atom": 100, "magnetic_order": "antiferromagnetic", "kind_of_order_is_decided_in_this_method": false}, "notes_on_the_results": {"notes": ["The plasma frequency is 2.03 eV in the ab plane and 0.01 along c, with a root mean square of 1.65. On their own k-mesh, these sums have 0.19 states per eV and atom at the Fermi level.", "The resistivity times λ is 28.4 × 10⁻¹⁶ Ω m² in the ab plane and over 100000 along c, with a harmonic mean of 42.5. A product of over 999 isn't given as a value, since it is only rough, and the k-mesh's noise can make it far too low.", "A plasma frequency under 0.2 eV may be mostly the k-mesh's noise.", "The remaining notes are on the crystal's structure and ground state.", "The crystal's relaxation moved far from the starting structure.", "The crystal's relaxation began in space group P-1 with 36 atoms in the primitive cell, and ended within 0.03 Å of the higher symmetry of space group P-3.", "The magnetic order is undecided, since the lowest states are too close to rank with confidence.", "The ground state's Fermi level lies about 0.4 eV below a gap of about 1.6 eV, with 2 holes between them for every 18 atoms.", "The crystal comes out as a metal with its U, which suits insulators: a U favours moments, and an order of charges or orbitals that would open a gap can be missed."]}, "run_times": {"this_property": ["r²SCAN+U+rVV10 single point with band energies, 6 runs (18 atoms, 528 k-points, spin-polarised): from 72 s (bands at 202 k-points) to 2.1 min (bands at 802 k-points) on 16 vCPUs (AMD EPYC), summing to 11 min.", "BoltzTraP2, band interpolation and Boltzmann transport, 3 runs (18 atoms, 6 bands): from 4 s (202 irreducible k-points) to 13 s (1,604 irreducible k-points) on 4 vCPUs (AMD EPYC), summing to 22 s.", "Together these used 2.9 vCPU-hours."]}}